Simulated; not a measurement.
{"formula": "FeTa3(PO4)6", "space_group": "R3", "property": "surface energy and band edges", "of": {"face": "(1 0 -1 4)", "terminations": ["Ta2O4, with O at 0.28 Å beneath it as cut", "FeTaO4, with 2 O at 0.39 Å beneath it as cut"]}, "method": {"name": "r²SCAN+U (U = 2.5 eV on Fe) on a slab", "program": "dft"}, "notes": ["The cut breaks 5.6 Ta–O (1.94 to 1.95 Å) and 1.9 Fe–O (1.98 Å) bonds per nm², for the two new faces together.", "The slab's two sides differ, so its energy and stress are their means, and any pair of numbers is in the order of the terminations.", "With a U, the d or f electrons at a face may have several states, and no other was sought.", "The slab is bare and stoichiometric. A learned potential (PET-OMat) chose its cut.", "The values leave out spin–orbit coupling.", "The remaining notes are on the crystal's structure and ground state.", "In our tests on oxides, the gap in r²SCAN with a U missed measured ones by 0.5 eV on average, and was about as often too wide as too narrow.", "r²SCAN+U can choose the wrong magnetic order, or give one to a crystal that really has none."], "caution": "Some of these results are doubtful; see the notes after them.", "values": {"mean_surface_energy_J_per_m2": null, "ionisation_energy_eV": null, "electron_affinity_eV": null}, "structure": {"cell": {"a": 8.631, "c": 22.273}, "sites": [["Fe", "3a", 0, 0, 0.001], ["Ta", "3a", 0, 0, 0.2174], ["Ta", "3a", 0, 0, 0.5004], ["Ta", "3a", 0, 0, 0.7157], ["P", "9b", 0.0029, 0.2803, 0.1065], ["P", "9b", 0.0039, 0.717, 0.6092], ["O", "9b", 0.0119, 0.8229, 0.5525], ["O", "9b", 0.0169, 0.824, 0.2669], ["O", "9b", 0.0473, 0.2086, 0.7636], ["O", "9b", 0.0537, 0.21, 0.0534], ["O", "9b", 0.1512, 0.4749, 0.1185], ["O", "9b", 0.1756, 0.7179, 0.6171], ["O", "9b", 0.1614, 0.4717, 0.8309], ["O", "9b", 0.1753, 0.711, 0.3296]], "relaxed_in": "r²SCAN+U (U = 2.5 eV on Fe)", "starting_structure": "a guess, made by putting other elements into another crystal's structure, and relaxing or resizing it with learned potentials", "slab": {"atoms": 170, "thickness_A": 22.3, "surface_cell": {"a": 8.63, "b": 12.43, "gamma": 90.0}}}, "ground_state": {"method": "r²SCAN+U", "program": "dft", "energy_above_hull_meV_per_atom": 0, "magnetic_order": "ferromagnetic", "kind_of_order_is_decided_in_this_method": false}, "notes_on_the_results": {"notes": ["As cut, the slab has an electric field inside, from a polar cut or from charge that passes between its sides, and it wasn't relaxed. Another termination of this face needn't have one. Such a field tilts a slab's levels, and makes its energy depend on its thickness. So its figures are unreliable, and none is given as a value.", "The remaining notes are on the crystal's structure and ground state.", "The magnetic order is undecided, since the lowest states are too close to rank with confidence. The spins lie 8.6 Å or more apart and hardly couple, so they would be paramagnetic at all but the lowest temperatures."], "on_the_method": {"known_error": "None applies, since it gives no value."}}, "run_times": {"this_property": ["The learned potential PET-OMat, first guess at the structure, which DFT may not use (34 atoms): 11 s on 4 vCPUs (Intel Xeon).", "The learned potential PET-OMat, screening and relaxations of candidate slabs, 7 runs: from 8 s (at most 96 atoms) to 16 min (at most 200 atoms, 11 faces) on 16 vCPUs (AMD EPYC), summing to 33 min.", "r²SCAN+U single point, 26 runs (spin-polarised): from 37 s (34 atoms, 36 k-points) to 44 min (102 atoms, 49 k-points, cell with vacuum) on 16 vCPUs (Intel Xeon), summing to 5.8 h.", "r²SCAN+U single point, 4 runs (170 atoms, 35 k-points, spin-polarised, cell with vacuum): 32 to 55 min each on 32 vCPUs (Intel Xeon), summing to 2.7 h.", "r²SCAN+U relaxation in a fixed cell, 7 runs (spin-polarised, cell with vacuum): from 3.7 min (68 atoms, 4 k-points, 11 steps) to 28 min (102 atoms, 25 k-points, 8 steps) on 16 vCPUs (Intel Xeon), summing to 1.8 h.", "r²SCAN+U relaxation in a fixed cell (170 atoms, 15 k-points, spin-polarised, cell with vacuum, 8 steps): 27 min on 32 vCPUs (Intel Xeon).", "r²SCAN+U single point with band energies, 2 runs (spin-polarised, cell with vacuum): 31 min (170 atoms, 12 k-points, bands at 17 k-points) and 32 min (102 atoms, 49 k-points, bands at 20 k-points) on 16 vCPUs (Intel Xeon).", "r²SCAN+U single point with band energies (34 atoms, 16 k-points, bands at 1 k-point, spin-polarised): 39 s on 4 vCPUs (Intel Xeon).", "r²SCAN+U single point with band energies (170 atoms, 35 k-points, bands at 17 k-points, spin-polarised, cell with vacuum): 42 min on 32 vCPUs (Intel Xeon).", "HSE06 single point with band energies (34 atoms, 16 k-points, bands at 3 k-points, spin-polarised): 3.8 min on 16 vCPUs (Intel Xeon).", "HSE06 single point, 2 runs (spin-polarised, cell with vacuum): 13 min (102 atoms, 4 k-points) and 18 min (68 atoms, 9 k-points) on 16 vCPUs (Intel Xeon).", "HSE06 single point (102 atoms, 6 k-points, spin-polarised, cell with vacuum): 19 min on 32 vCPUs (Intel Xeon).", "Together these used 290 vCPU-hours.", "These runs were for 6 cuts of its faces together."]}}